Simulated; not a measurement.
{"formula": "Ca2Pd2Al", "space_group": "Fdd2", "property": "relaxed structure and formation energy", "method": {"name": "r²SCAN", "program": "dft", "known_error": "On alloys and other crystals with few anions or none in our tests, it missed measured formation enthalpies by 0.05 eV per atom and volumes by 1.5% on average. Its competing phases and elements may have used any of our builds. Put on one zero, their energies agreed within 0.13 meV per atom in nine of ten, but about one magnetic run in fifty ended in another state."}, "notes": ["A learned potential took the relaxation's first steps, and DFT finished it. No distortion of lower symmetry was looked for, except any that an order of spins or orbitals brings, so the crystal may be unstable against one.", "The hull is built from a list of measured and predicted phases of these elements, in the same method. Most of those were relaxed by a learned potential and then loosely by DFT, which in a few left the potential's cell as it was.", "In our tests the cohesive energies of 22 transition metals missed by 0.4 eV per atom on average, and a compound carries its elements' errors in proportion.", "The states at the Fermi level are averaged over about 0.1 eV.", "The formation energy is relative to fcc Ca, fcc Pd (ferromagnetic in r²SCAN, unlike the real metal; the moments lower that metal by about 10 meV per Pd atom) and fcc Al."], "values": {"formation_energy_eV_per_atom": -0.772, "energy_above_hull_meV_per_atom": 15, "cohesive_energy_eV_per_atom": 3.96, "band_gap_eV": 0.0, "states_at_fermi_level_per_eV_per_atom": 0.45, "unenhanced_sommerfeld_coefficient_mJ_per_K2_per_mol_of_atoms": 1.06, "density_g_per_cm3": 4.84, "volume_Å3_per_atom": 21.94, "magnetic_order": "none", "dimensions_of_bonding": 3, "is_polar": true, "nearest_neighbours_Å": {"Pd–Al": 2.49, "Ca–Pd": 3.06}, "neighbours": {"Ca": "6 Pd at 3.06 to 3.17 Å, 4 Al at 3.33 to 3.52 Å and 5 Ca (2 at 3.63, 1 at 3.69 and 2 at 3.71 Å)", "Pd": "2 Al at 2.49 and 2.51 Å (146° apart), 2 Pd at 2.89 Å and 6 Ca at 3.06 to 3.17 Å", "Al": "4 Pd (2 at 2.49 and 2 at 2.51 Å) and 8 Ca at 3.33 to 3.52 Å [distorted icosahedron]"}, "lowest_mixture_of_other_formulas": [{"formula": "Ca3Pd3Al", "space_group": "Cmcm", "share_of_atoms": 0.7, "formation_energy_eV_per_atom": -0.739, "structure_is_from": "Alexandria"}, {"formula": "CaPdAl", "space_group": "Pbcm", "share_of_atoms": 0.3, "formation_energy_eV_per_atom": -0.756, "structure_is_from": "the Materials Project"}], "energy_above_that_mixture_meV_per_atom": -28}, "structure": {"cell": {"a": 10.035, "b": 15.252, "c": 5.734}, "sites": [["Ca", "16b", 0.0818, 0.2011, 0], ["Pd", "16b", 0.0855, 0.1279, 0.4967], ["Al", "8a", 0, 0, 0.2663]], "relaxed_in": "r²SCAN", "before_relaxation": {"source": "a guess, made by putting other elements into another crystal's structure, and relaxing or resizing it with learned potentials", "space_group": "Fdd2", "cell": {"a": 10.042, "b": 15.151, "c": 5.771}, "sites": [["Ca", "16b", 0.0808, 0.2012, 0], ["Pd", "16b", 0.0851, 0.1277, 0.4986], ["Al", "8a", 0, 0, 0.2617]]}}, "notes_on_the_results": {"notes": ["The crystal lies 15 meV per atom above another structure of this formula, one from the Materials Project in space group C2/c. That structure has a formation energy of −0.787 eV per atom and 21.6 Å³ per atom, and is listed with 10 atoms in its primitive cell. On its own mesh of k-points, that structure's gap is zero in r²SCAN. The Materials Project or the COD lists a sample in that space group.", "The relaxed crystal is itself among the listed phases, one built by analogy with a form of Sr₂Pd₂Al.", "No lower state came from starting with parallel spins."]}, "run_times": {"relaxation_and_ground_state": ["The learned potential PET-MAD, first guess at the structure, which DFT may not use (10 atoms): 11 s on 4 vCPUs (Intel Xeon).", "r²SCAN single point, 5 runs (10 atoms): from 19 s (144 k-points, light settings) to 54 s (480 k-points) on 4 vCPUs (Intel Xeon), summing to 3.2 min.", "r²SCAN relaxation (10 atoms, 192 k-points, 4 steps): 8 s on 16 vCPUs (AMD EPYC).", "r²SCAN single point with band energies (10 atoms, 240 k-points, bands at 195 k-points): 12 s on 16 vCPUs (AMD EPYC).", "Together these used 19 vCPU-minutes."]}}